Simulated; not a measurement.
{"formula": "TlHoGeCl6", "space_group": "P312", "property": "band gap", "method": {"name": "HSE06, without phonons or spin–orbit coupling, but for the values that name the coupling", "program": "our DFT code", "known_error": "In our tests on ten halides of Tl or Pb, HSE06 without spin–orbit coupling missed the measured gap by 0.3 eV on average, either way."}, "notes": ["HSE06's band edges were sought on its k-mesh, at points where the ground state's bands lie at or near their edges, and where its own levels pointed to a narrower gap. So a place that symmetry doesn't fix is usually taken from those bands, and is only rough.", "Real 4f levels can lie within the gap, and absorb light below it.", "In our tests on five halides of Tl or Pb, HSE06's gap with the coupling was 0.4 to 1.0 eV narrower than the measured one.", "Coordinates of k are in the reciprocal axes of the conventional cell.", "The remaining notes are on the crystal's structure and ground state.", "Ho is calculated as trivalent, with its 4f electrons held in the core, so their moment and levels are left out. Its PAW file is pslibrary's, regenerated with an added f projector that was set by agreement with VASP.", "The ground state's values with spin–orbit coupling are our DFT code's without it, plus the changes that VASP finds in r²SCAN, since our DFT code can't add it with our PAW files that hold 4f electrons in the core."], "caution": "The crystal's structure or ground state is in some doubt; see the notes after the results.", "structure": {"cell": {"a": 6.902, "c": 6.601}, "sites": [["Tl", "1a", 0, 0, 0], ["Ho", "1d", "1/3", "2/3", 0.5], ["Ge", "1f", "2/3", "1/3", 0.5], ["Cl", "6l", 0.0039, 0.3774, 0.272]], "relaxed_in": "r²SCAN+rVV10", "starting_structure": "a calculated one from the Alexandria database"}, "values": {"band_gap_eV": 4.57, "gap_type": "indirect", "valence_top_at": "Γ", "conduction_bottom_at": "near k = (0.67, −0.33, 0.1)", "least_direct_gap_eV": 4.79, "least_direct_gap_at": "Γ", "band_gap_with_spin_orbit_eV": 4.39, "least_direct_gap_with_spin_orbit_eV": 4.64}, "ground_state": {"method": "r²SCAN+rVV10", "program": "our DFT code", "energy_above_hull_meV_per_atom": 46, "band_gap_eV": 3.98, "band_gap_with_spin_orbit_eV": 3.8, "magnetic_order_without_4f_moments": "none"}, "notes_on_the_results": {"notes": ["The gap with spin–orbit coupling is HSE06's, less the 0.18 eV that the coupling takes from the gap in VASP's r²SCAN on this structure. That is only an estimate, and may be too wide, since VASP's band edges weren't searched for. The least direct gap with it is estimated in the same way. The coupling can't be added in our DFT code, since our PAW files with 4f electrons in the core are only scalar-relativistic.", "The remaining notes are on the crystal's structure and ground state.", "The ground state's band edges weren't searched for again with spin–orbit coupling, so its gap with that may be too wide."]}, "run_times": {"this_property": ["Our DFT code, HSE06 single point with band energies (9 atoms, 3×3×3 k-mesh, bands at 6 k-points): 34 s on 16 vCPUs (AMD EPYC)."]}}